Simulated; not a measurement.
{"step": "Ru(dmpd)* + H* → Ru* + Hdmpd*", "abbreviations": {"dmpd": "2,4-dimethylpentadienyl, C7H11", "Hdmpd": "2,4-dimethyl-1,3-pentadiene, C7H12"}, "face": "Ru(10-11)", "about": "Part of a network of reactions for the thermal atomic layer deposition of Ru on itself. The slab was cut from the crystal at rev-vdW-DF2's lattice (a = 2.711, c = 4.276 Å), and is 6.5 Å thick, with its lowest 50% of atoms held. In rev-vdW-DF2 its surface energy is 10% above that of the lowest face that was tried, (0001). In rev-vdW-DF2's tests of this slab with Cl, CO and an adatom, a finer k-mesh than the energies' moved an energy of adsorption by up to 0.02 eV (1.0%), a wider cell (where the site was the same) by 0.008 eV (0.4%), and more held layers by 0.09 eV (4.8%), where the percentages are of those energies' mean size.", "method": "Plane-wave PAW DFT in our DFT code. rev-vdW-DF2 made the structures and vibrations, from starts that learned potentials proposed, and r²SCAN+rVV10, optB88-vdW and RPBE are single points on those structures. optB88-vdW is close kin to rev-vdW-DF2, so their agreement shows little, and RPBE has no dispersion, so it binds large fragments too weakly. A star marks what is adsorbed. Each fragment is alone in its cell on a clean face, where a film that grows is crowded and rough. Energies are electronic, with no zero-point energy unless they say so. The slab is Ru56, with its lowest 28 atoms held, in a cell of 0.93 nm² by 25 Å, with a dipole correction. Its k-mesh is 2×2 shifted for structures and 3×3 for energies, which are extrapolated from a Gaussian smearing of 0.2 eV. Each energy had a search for lower electronic states. rev-vdW-DF2's also tested for a magnet, and the other methods have spin only where it found one. Wavenumbers are with the slab held still, so by the reduced mass the stretch of a bond to one of its atoms is too low, by up to about half where that atom is much the lighter. Reactants and products are each at their lowest found, and apart, from runs that aren't among those timed here. Atoms count as bonded within 1.22 times the sum of their covalent radii plus 0.1 Å, and hollows of different stacking aren't told apart.", "search": "The learned potential PET-MAD began 64 scans, and refined the lowest. Another learned potential climbed from 32 copies of the lowest tops. DFT tried 3 of the lowest paths, and a lower one may exist. Moves between sites and conformers are taken to be faster than the step. One calculator jumped between all these structures, which is the likely cause of any warning on its trajectory's energy.", "known_errors": ["Against 15 barriers of small molecules on Ru, Rh, Ir and NiAl, derived from measurements (three are those of functionals that match molecular beams, one of them RPBE), the mean absolute error was 0.41 eV (46% of the mean size) in rev-vdW-DF2, 0.50 (55%) in r²SCAN+rVV10, 0.35 (39%) in optB88-vdW and 0.16 (18%) in RPBE. On average rev-vdW-DF2 put the 7 from the gas 0.56 eV (77%) too low, the 5 splittings on the surface 0.29 eV (31%) too low and the 3 recombinations 0.28 eV (22%) too high. In rev-vdW-DF2, 29 differences between them of over 0.2 eV (0.87 on average) were 58% off, and 86% had the right sign. So rev-vdW-DF2 missed our pass mark (0.2 eV and 25%, with differences under 50% off and 85% right in sign). RPBE met it. Trends between faces are barely tested. No measured case had a halogen, a precursor or a large ligand, or was on Mo or a silicide.", "In all 26 whole reactions that were checked against tabulated enthalpies (of metal halides, carbonyls and RuO₄), all four methods put the way from the gaseous precursor to the film too far uphill, by a mean 1.6 to 1.9 eV a molecule (47% to 57% of the mean size). Their spread doesn't show this error, and how it's shared among the steps is unknown.", "A random 162 steps were searched again on PET-MAD alone, about three times as hard and from another seed. In rev-vdW-DF2 its top was over 0.1 eV lower (about 14% of a typical barrier) in 24, and that much higher in 11. Only 10 of the lower ones were converged saddles that lead to the products, and those were at most 0.5 eV lower.", "As a test of the program alone, VASP made r²SCAN+rVV10 single points on the same structures for 1099 steps of smaller fragments without spin. Its barriers differed from our DFT code's by a mean 0.004 eV (0.6% of their mean size), and by at most 0.03."], "top_above_the_reactants_eV": {"rev-vdW-DF2": 1.42, "r²SCAN+rVV10": 1.52, "optB88-vdW": 1.5, "RPBE": 1.57, "range": "0.15 eV, 10% of their mean size (0.10 eV without RPBE)"}, "reaction_energy_eV": {"rev-vdW-DF2": 0.52, "r²SCAN+rVV10": 0.68, "optB88-vdW": 0.43, "RPBE": 0.36, "range": "0.32 eV, 64% of their mean size (0.25 eV without RPBE)", "signs": "agree"}, "rates": {"about": "By transition-state theory, at kT/h over the highest in free energy of the top and the two sides, with no tunnelling, diffusion or count of equivalent paths. Where two fragments meet, a constant is per site, and is to be multiplied by both coverages. The adsorbate's atoms vibrate harmonically on a rigid slab, with imaginary modes and those under 50 cm⁻¹ raised to that, which understates the entropy of what is loosely bound.", "°C": [200, 300, 400], "forward": {"rev-vdW-DF2_zero_point_change_to_the_top_eV": -0.06, "rev-vdW-DF2_prefactor_over_the_top_at_300_°C_per_s": "8.9e+12", "log10_rate_constant_per_s": {"rev-vdW-DF2": [-1.6, 1.0, 2.8], "r²SCAN+rVV10": [-2.6, 0.1, 2.1], "optB88-vdW": [-2.4, 0.3, 2.3], "RPBE": [-3.2, -0.3, 1.7], "range": [1.6, 1.3, 1.1], "range_without_RPBE": [1.0, 0.9, 0.7]}}, "backward": {"rev-vdW-DF2_zero_point_change_to_the_top_eV": -0.19, "rev-vdW-DF2_prefactor_over_the_top_at_300_°C_per_s": "1.9e+12", "log10_rate_constant_per_s": {"rev-vdW-DF2": [4.7, 6.0, 7.0], "r²SCAN+rVV10": [5.2, 6.5, 7.4], "optB88-vdW": [2.8, 4.5, 5.7], "RPBE": [1.3, 3.2, 4.6], "range": [3.9, 3.3, 2.8], "range_without_RPBE": [2.4, 2.0, 1.7]}}}, "in_rev-vdW-DF2": {"apart": {"Ru(dmpd)*": "Ru to 5 Ru; C to 2 Ru; H to 1 Ru; C to 1 Ru (×3)", "H*": "H to 3 Ru", "Ru*": "Ru to 4 Ru", "Hdmpd*": "C to 2 Ru; H to 1 Ru; C to 1 Ru (×3)"}, "along_the_path": {"before": {"eV_against_the_top_on_the_structures_mesh": -0.46, "parting_Ru1–C6_Å": 2.68, "forming_C13–H20_Å": 2.26, "bonded": "Ru to 4 Ru; C to 2 Ru; H to 1 Ru; C to 1 Ru (×4); H to 3 Ru"}, "top": {"eV_against_the_top_on_the_structures_mesh": 0.0, "parting_Ru1–C6_Å": 2.7, "forming_C13–H20_Å": 1.4, "bonded": "Ru to 4 Ru; C to 2 Ru; H to 1 Ru (×2); C to 1 Ru (×4)"}, "after": {"eV_against_the_top_on_the_structures_mesh": -0.04, "parting_Ru1–C6_Å": 2.7, "forming_C13–H20_Å": 1.17, "bonded": "Ru to 4 Ru; C to 2 Ru; H to 1 Ru (×2); C to 1 Ru (×4)"}}, "at_the_top": {"bonds_to_the_slab_Å": {"Ru1–Ru(s)": [2.44, 2.46, 2.53, 2.56], "C2–Ru(s)": [2.21, 2.26], "H3–Ru(s)": [1.88], "C5–Ru(s)": [2.24], "C10–Ru(s)": [2.12], "C12–Ru(s)": [2.27], "C13–Ru(s)": [2.31], "H20–Ru(s)": [1.76]}, "own_bonds_Å": {"C2–H3": 1.17, "C2–C5": 1.45, "C5–C6": 1.52, "C5–C10": 1.5, "C10–C12": 1.49, "C12–C13": 1.46, "C12–C16": 1.52, "C13–H20": 1.4}, "bader_charge_e": -0.59, "bader_charges_e": {"Ru1": -0.02, "C2": -0.26, "C5": -0.07, "C6": -0.01, "C10": -0.13, "C12": -0.08, "C13": -0.1, "C16": 0.01}, "work_function_eV": {"clean": 5.2, "with_it": 3.62}, "d_band_centre_of_the_bonded_atoms_when_clean_eV": -1.38, "largest_move_of_a_slab_atom_Å": 0.25, "wavenumbers_cm-1": "662i 87 94 102 130 146 181 190 200 222 236 277 293 302 314 347 362 411 463 511 545 628 687 741 822 875 917 924 944 969 990 1003 1045 1076 1103 1138 1181 1268 1282 1325 1338 1349 1379 1394 1407 1417 1425 1452 1602 2197 2658 2861 2877 2895 2905 2962 2966 2982 2986 3029", "structure_Å": "Ru1 0.00 0.00 1.52; C2 -2.92 -2.57 1.72; H3 -4.05 -2.87 1.58; H4 -2.46 -3.36 2.33; C5 -2.70 -1.20 2.12; C6 -1.78 -0.96 3.31; H7 -1.26 0.04 3.25; H8 -2.36 -0.88 4.25; H9 -1.03 -1.76 3.44; C10 -3.63 -0.07 1.82; H11 -3.13 0.86 2.12; C12 -5.09 0.10 2.09; C13 -6.03 -0.97 2.38; H14 -5.64 -1.99 2.47; H15 -6.75 -0.74 3.18; C16 -5.41 1.43 2.77; H17 -4.93 2.27 2.25; H18 -5.01 1.42 3.81; H19 -6.49 1.62 2.81; H20 -7.04 -1.24 1.45; Ru(s) 1.14 1.23 -0.25; Ru(s) 1.03 -1.51 -0.23; Ru(s) -1.47 1.33 0.07; Ru(s) -1.56 -1.55 0.23; Ru(s) -3.81 -2.87 -0.28; Ru(s) -3.77 -0.09 -0.30; Ru(s) -6.38 -0.15 0.24"}}, "run_times": ["a search for a fragment's poses with the learned potential PET-MAD (75 atoms): 625 s on 16 vCPUs (Intel Xeon).", "a search for a step's saddles with the learned potential PET-MAD (76 atoms): 3,805 s on 16 vCPUs (AMD EPYC).", "rev-vdW-DF2 search for a saddle and its ends in our DFT code, with the learned potential PET-MAD choosing the steps, 2 runs (76 atoms): 293 to 1,115 s each on 16 vCPUs (AMD EPYC, Intel Xeon).", "rev-vdW-DF2 relaxation of a slab in our DFT code (56 atoms): 27 s on 16 vCPUs (AMD EPYC).", "rev-vdW-DF2 single point on a slab in our DFT code, with a search for lower electronic states, 3 runs (56 to 76 atoms): 19 to 386 s each on 16 vCPUs (AMD EPYC).", "r²SCAN+rVV10 single point on a slab in our DFT code, with a search for lower electronic states, 2 runs (56 to 76 atoms): 107 to 396 s each on 16 vCPUs (AMD EPYC, Intel Xeon).", "optB88-vdW single point on a slab in our DFT code, with a search for lower electronic states, 2 runs (56 to 76 atoms): 68 to 69 s each on 16 vCPUs (Intel Xeon).", "RPBE single point on a slab in our DFT code, with a search for lower electronic states, 2 runs (56 to 76 atoms): 29 to 40 s each on 16 vCPUs (AMD EPYC).", "searches for saddles and their ends with a learned potential, and not DFT (76 atoms): 19 s on one shared H100.", "rev-vdW-DF2 force constants of an adsorbate by finite differences in our DFT code, 4 runs (76 atoms): 447 to 692 s each on 16 vCPUs (AMD EPYC, Intel Xeon)."]}